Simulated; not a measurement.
{"formula": "MgV2(PO4)2(OH)2", "space_group": "P-1", "property": "relaxed structure and formation energy", "method": {"name": "r²SCAN+U (U = 1 eV on V)", "program": "dft", "known_error": "On oxides and halides with a U in our tests, it missed measured formation enthalpies by 0.03 eV per atom and volumes by 1% on average. Its competing phases and elements may have used any of our builds. Put on one zero, their energies agreed within 0.13 meV per atom in nine of ten, but about one magnetic run in fifty ended in another state."}, "notes": ["A learned potential took the relaxation's first steps, and DFT finished it. No distortion of lower symmetry was looked for, except any that an order of spins or orbitals brings, so the crystal may be unstable against one.", "The hull is built from a list of measured and predicted phases of these elements, in the same method. Most of those were relaxed by a learned potential and then loosely by DFT, which in a few left the potential's cell as it was.", "The energies of the metals with a U, and of O₂, F₂ and Cl₂, each have a shift that is fitted to measured formation enthalpies.", "A label such as V1 counts that element's sites, in the structure's order.", "The relaxed crystal is itself among the listed phases, one from the Materials Project.", "Its gap is called direct or indirect in the zone of the magnetic cell, which is twice as large as the crystal's primitive cell and folds its bands.", "In our tests on oxides, the gap in r²SCAN with a U missed measured ones by 0.5 eV on average, and was about as often too wide as too narrow.", "r²SCAN+U can choose the wrong magnetic order, or give one to a crystal that really has none."], "caution": "Some of these results are doubtful; see the notes after them.", "values": {"formation_energy_eV_per_atom": -2.43, "energy_above_hull_meV_per_atom": 0, "band_gap_eV": 1.6, "gap_is_direct": false, "least_direct_gap_eV": 1.63, "density_g_per_cm3": 3.28, "volume_Å3_per_atom": 10.42, "magnetic_order": "antiferromagnetic", "kind_of_order_is_decided_in_this_method": false, "net_moment_μB_per_formula_unit": 0.0, "dimensions_of_bonding": 3, "is_polar": false, "nearest_neighbours_Å": {"H–O": 0.98, "P–O": 1.52, "V–O": 1.99, "Mg–O": 2.03}, "neighbours": {"Mg": "6 O (2 at 2.03, 2 at 2.07 and 2 at 2.08 Å) [MgO₆ octahedron, angles 79 to 101°]", "V1 and V2": "6 O at 1.99 to 2.10 Å [VO₆ octahedron, angles 81 to 99°]", "H": "1 O at 0.98 Å, facing 1 O at 1.97 Å (O–H···O 153°)", "P": "4 O (1 at 1.52, 1 at 1.53 and 2 at 1.55 Å)", "O1": "1 H at 0.98 Å, 2 V at 2.05 and 2.10 Å and 1 Mg at 2.08 Å", "O2 and O3": "1 P at 1.55 Å, 1 V at 1.99 Å and 1 Mg at 2.03 to 2.07 Å", "O4 and O5": "1 P at 1.52 to 1.53 Å and 1 V at 1.99 Å (P–O–V 137 to 148°)"}, "shortest_distances_of_other_pairs_Å": {"Mg–V": 2.69, "V–V": 3.73}, "lowest_mixture_of_other_formulas": [{"formula": "V4(PO4)3(OH)3", "space_group": "C2/c", "share_of_atoms": 0.49, "formation_energy_eV_per_atom": -2.327, "structure_is_by_analogy": true}, {"formula": "Mg3(PO4)2", "space_group": "P2_1/c", "share_of_atoms": 0.255, "formation_energy_eV_per_atom": -2.946, "structure_is_from": "the Materials Project"}, {"formula": "VPO4·H2O", "space_group": "C2/c", "share_of_atoms": 0.176, "formation_energy_eV_per_atom": -2.11, "structure_is_by_analogy": true}, {"formula": "VO(OH)", "space_group": "Pnma", "share_of_atoms": 0.078, "formation_energy_eV_per_atom": -2.012, "structure_is_from": "the Materials Project"}], "energy_above_that_mixture_meV_per_atom": -9}, "structure": {"cell": {"a": 5.155, "b": 5.377, "c": 7.276, "alpha": 110.49, "beta": 108.04, "gamma": 92.38}, "sites": [["Mg", "1a", 0, 0, 0], ["V", "1c", 0, 0.5, 0], ["V", "1f", 0.5, 0, 0.5], ["H", "2i", 0.0149, 0.1274, 0.6898], ["P", "2i", 0.3867, 0.601, 0.746], ["O", "2i", 0.1251, 0.8656, 0.2447], ["O", "2i", 0.2005, 0.6903, 0.8811], ["O", "2i", 0.3076, 0.3164, 0.1033], ["O", "2i", 0.3176, 0.2943, 0.6368], ["O", "2i", 0.3407, 0.7522, 0.6007]], "relaxed_in": "r²SCAN+U (U = 1 eV on V)", "before_relaxation": {"source": "a calculated one from the Materials Project", "space_group": "P-1", "cell": {"a": 5.204, "b": 5.459, "c": 7.399, "alpha": 110.64, "beta": 107.71, "gamma": 92.68}, "sites": [["Mg", "1a", 0, 0, 0], ["V", "1c", 0, 0.5, 0], ["V", "1f", 0.5, 0, 0.5], ["H", "2i", 0.0179, 0.1332, 0.6918], ["P", "2i", 0.3883, 0.6014, 0.747], ["O", "2i", 0.1242, 0.8658, 0.2459], ["O", "2i", 0.2029, 0.6907, 0.882], ["O", "2i", 0.3064, 0.3168, 0.1045], ["O", "2i", 0.3172, 0.2955, 0.6389], ["O", "2i", 0.3424, 0.7509, 0.6031]]}}, "notes_on_the_results": {"notes": ["The lowest orders that were compared lie within 1 meV per magnetic atom of each other, so in this method the crystal would order only below about 10 K, if at all, unless other pairs of spins couple more strongly.", "Through its 6 O, Mg shares faces with 2 V, and corners with 2 V and 4 P. Through its 6 O, V1 shares faces with 2 Mg, and corners with 2 V (V–O–V 128°) and 4 P. Through its 6 O, V2 shares corners with 2 Mg, 2 V (V–O–V 128°) and 4 P. Through its 4 O, P shares corners with 2 Mg and 4 V.", "The formation energy is relative to hcp Mg, V's fitted energy, H₂ molecules, black P (measured enthalpies usually start from red P or else from white P, which lies higher) and O₂'s fitted energy.", "Learned potentials relaxed some other structures of this formula and put them higher, and DFT didn't calculate them, so one may still be lower. The nearest is in space group P1, and is estimated to lie about 30 meV per atom higher.", "The magnetic order is undecided, since the lowest states are too close to rank with confidence.", "The gap depends on the order: in r²SCAN+U and on the same k-points, another state, with a net moment of 4.0 μB per formula unit, has a gap that is 0.21 eV narrower.", "Occupations of the d shells' natural orbitals, out of 1 for each spin, with U = 1 eV on V: V1, majority 0.99 × 2, 0.24 × 2, 0.13 and minority 0.22, 0.21, 0.10, 0.07, 0.05; V2, majority 0.99 × 2, 0.24, 0.20, 0.13 and minority 0.20, 0.19, 0.09, 0.06, 0.05.", "The electrons with a U may settle in several states, and this is the lowest that a search found in this cell."]}, "run_times": {"relaxation_and_ground_state": ["The learned potential PET-OMat, first guess at the structure, which DFT may not use (17 atoms): 9 s on 4 vCPUs (Intel Xeon).", "r²SCAN+U single point, 18 runs (spin-polarised): from 7 s (34 atoms, 3×3×3 k-mesh, light settings) to 87 s (17 atoms, 240 k-points) on 16 vCPUs, summing to 6.7 min.", "r²SCAN+U single point, 7 runs (17 atoms, light settings): from 13 s (45 k-points) to 23 s (48 k-points, spin-polarised) on 4 vCPUs (Intel Xeon), summing to 2.0 min.", "r²SCAN+U search for the lowest filling of the orbitals, 2 runs (spin-polarised, light settings): 39 s (34 atoms, 8 k-points) and 1.8 min (17 atoms, 18 k-points) on 4 vCPUs (Intel Xeon).", "r²SCAN+U relaxation (17 atoms, 60 k-points, spin-polarised, 7 steps): 24 s on 16 vCPUs (Intel Xeon).", "r²SCAN+U single point with band energies, 2 runs (34 atoms, 120 k-points, spin-polarised): 41 s (bands at 89 k-points) and 45 s (bands at 131 k-points) on 16 vCPUs (AMD EPYC).", "Together these used 2.6 vCPU-hours."]}}